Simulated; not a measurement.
{"formula": "LiTaO3", "space_group": "P-1", "property": "orbital make-up of the electronic states", "method": {"name": "r²SCAN, with Löwdin's projections of the states", "program": "our DFT code", "known_error": "In our tests on 61 crystals, our DFT code and VASP agreed within 0.05 eV on a centre and 1 point on a share nine times in ten, but another choice of orbitals often changes a share by 10 to 60% of itself, and typically moves a centre by 0.1 eV, or by 0.3 for an early metal's d and 0.7 for a metal's p."}, "notes": ["Our DFT code projects the states on free atoms' orbitals, made orthogonal by Löwdin's method, and our own script averages over energy, so counts and shares are approximate.", "A shell's centre is the mean energy of the middle 80% of its filled states, over all its element's atoms, and its marks are the means around their 10% and 90% points. Its count includes its share of the bonds, so a formally empty shell has one too.", "What a shell has below the lowest energy that is counted, as in the 2s bands of N, O and F, is left out, so its count can be short.", "Energies are from the valence-band top, and states are counted down to −12 eV. A shell may have gaps between its marks, so its centre is a mean and needn't be a level. Weight in a distant band can pull a mark far out, and the centre too.", "The shares of the highest filled and the lowest empty state are means over any states that are degenerate with them. Those within 0.3 eV can differ, since a flatter band nearby can outweigh that state.", "The rest of the states lies in shells that aren't named, such as most elements' outer s, or in no orbital, as between the atoms. Most metals' empty p shells aren't projected on, so their neighbours' counts and shares take in part of that weight.", "These states are calculated without spin–orbit coupling, which would split Ta 5d.", "The remaining notes are on the crystal's structure and ground state.", "In a wide-gap oxide of Ti, V, Nb, Ta, Mo or W, the gap in r²SCAN is typically 0 to 15% below the measured edge of absorption, by our tests."], "structure": {"cell": {"a": 5.082, "b": 5.159, "c": 5.316, "alpha": 77.25, "beta": 64.97, "gamma": 79.41}, "sites": [["Li", "2i", 0.2043, 0.4563, 0.1637], ["Ta", "2i", 0.3287, 0.0209, 0.8138], ["O", "2i", 0.0268, 0.7714, 0.9433], ["O", "2i", 0.3308, 0.1974, 0.4553], ["O", "2i", 0.4552, 0.7588, 0.1064]], "relaxed_in": "r²SCAN", "starting_structure": "a calculated one from the Alexandria database"}, "values": {"filled_shells": {"Ta 5d": {"electrons_per_atom": 2.3, "centre_eV": -3.48, "lower_mark_eV": -4.4, "upper_mark_eV": -1.5}, "O 2p": {"electrons_per_atom": 5.0, "centre_eV": -2.01, "lower_mark_eV": -4.2, "upper_mark_eV": -0.4}}, "shares_within_0.3_eV_of_the_valence_band_top_percent": {"O 2p": 96, "Ta 5d": 2, "the rest": 2}, "shares_within_0.3_eV_of_the_conduction_band_bottom_percent": {"Ta 5d": 78, "O 2p": 18, "the rest": 4}, "shares_of_the_highest_filled_state_percent": {"O 2p": 97, "Ta 5d": 1, "the rest": 2}, "shares_of_the_lowest_empty_state_percent": {"Ta 5d": 75, "O 2p": 19, "the rest": 5}}, "ground_state": {"method": "r²SCAN", "program": "our DFT code", "energy_above_hull_meV_per_atom": 63, "magnetic_order": "none"}, "notes_on_the_results": {"notes": ["The remaining notes are on the crystal's structure and ground state.", "The crystal lies 63 meV per atom above another structure of this formula, a measured one (COD 2101846) in space group R3c."]}, "run_times": {"this_property": ["Our DFT code, r²SCAN single point with density of states (10 atoms, 180 k-points, 1,584-point k-mesh for the density of states): 24 s on 16 vCPUs (AMD EPYC)."]}}